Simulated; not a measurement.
{"formula": "Sr5Pt2In", "space_group": "I4/mcm", "property": "relaxed structure and formation energy", "method": {"name": "r²SCAN", "program": "our DFT code", "known_error": "On alloys and other crystals with few anions or none in our tests, it missed measured formation enthalpies by 0.05 eV per atom and volumes by 1.5% on average. Its competing phases and elements may have used any of our builds. Put on one zero, their energies agreed within 0.13 meV per atom in nine of ten, but about one magnetic run in fifty ended in another state."}, "notes": ["A learned potential took the relaxation's first steps, and DFT finished it. No distortion of lower symmetry was looked for, except any that an order of spins or orbitals brings, so the crystal may be unstable against one.", "The values with spin–orbit coupling rest on a further run, with no atom moved. All the others leave it out. In our tests on six compounds, our DFT code and VASP differed by 0.01 eV per atom on average in the coupling's effect on the formation energy.", "The hull is built from a list of measured and predicted phases of these elements, in the same method. Most of those were relaxed by a learned potential and then loosely by DFT, which in a few left the potential's cell as it was.", "In our tests the cohesive energies of 22 transition metals missed by 0.4 eV per atom on average, and a compound carries its elements' errors in proportion.", "The states at the Fermi level are averaged over about 0.1 eV.", "A label such as Sr1 counts that element's sites, in the structure's order.", "The formation energy is relative to fcc Sr (ferromagnetic in r²SCAN, unlike the real metal; the moments lower that metal by about 8 meV per Sr atom), fcc Pt and tetragonal In.", "Our list of phases has no other structure of this formula, so none was compared."], "structure": {"cell": {"a": 8.291, "c": 15.376}, "sites": [["Sr", "4c", 0, 0, 0], ["Sr", "16l", 0.1709, 0.6709, 0.1336], ["Pt", "8h", 0.3789, 0.8789, 0], ["In", "4a", 0, 0, 0.25]], "relaxed_in": "r²SCAN", "before_relaxation": {"source": "a guess, made by putting other elements into another crystal's structure, and relaxing or resizing it with learned potentials", "space_group": "I4/mcm", "cell": {"a": 8.255, "c": 15.332}, "sites": [["Sr", "4c", 0, 0, 0], ["Sr", "16l", 0.1702, 0.6702, 0.1336], ["Pt", "8h", 0.3788, 0.8788, 0], ["In", "4a", 0, 0, 0.25]]}}, "values": {"formation_energy_eV_per_atom": -0.709, "energy_above_hull_meV_per_atom": 0, "cohesive_energy_eV_per_atom": 3.55, "band_gap_eV": 0.0, "states_at_fermi_level_per_eV_per_atom": 0.33, "unenhanced_sommerfeld_coefficient_mJ_per_K2_per_mol_of_atoms": 0.78, "density_g_per_cm3": 5.93, "volume_Å3_per_atom": 33.03, "magnetic_order": "none", "formation_energy_with_spin_orbit_eV_per_atom": -0.68, "band_gap_with_spin_orbit_eV": 0.0, "states_at_fermi_level_with_spin_orbit_per_eV_per_atom": 0.36, "dimensions_of_bonding": 3, "is_polar": false, "nearest_neighbours_Å": {"Pt–Pt": 2.84, "Sr–Pt": 3.19, "Sr–In": 3.56}, "neighbours": {"Sr1": "4 Pt at 3.30 Å, 8 Sr at 3.70 Å and 2 In at 3.84 Å", "Sr2": "3 Pt (1 at 3.19 and 2 at 3.20 Å), 2 In at 3.56 Å and 5 Sr at 3.70 to 4.11 Å", "Pt": "1 Pt at 2.84 Å and 8 Sr (2 at 3.19, 4 at 3.20 and 2 at 3.30 Å)", "In": "10 Sr (8 at 3.56 and 2 at 3.84 Å)"}, "lowest_mixture_of_other_formulas": [{"formula": "Sr2Pt", "space_group": "Fm-3m", "share_of_atoms": 0.75, "formation_energy_eV_per_atom": -0.714, "structure_is_from": "Alexandria"}, {"formula": "SrIn", "space_group": "Fdd2", "share_of_atoms": 0.25, "formation_energy_eV_per_atom": -0.564, "structure_is_from": "the Materials Project"}], "energy_above_that_mixture_meV_per_atom": -33}, "notes_on_the_results": {"notes": ["The relaxed crystal is itself among the listed phases, one built by analogy with a form of La₅Pt₂In.", "No moments survive from a start with parallel spins."]}, "run_times": {"relaxation_and_ground_state": ["The learned potential PET-MAD, first guess at the structure, which DFT may not use (16 atoms): 13 s on 4 vCPUs (AMD EPYC).", "Our DFT code, r²SCAN single point, 3 runs (16 atoms): from 11 s (75 k-points, light settings) to 36 s (16 k-points, spin-polarised) on 4 vCPUs (AMD EPYC), summing to 71 s.", "Our DFT code, r²SCAN single point (16 atoms, 200 k-points): 8 s on 16 vCPUs (AMD EPYC).", "Our DFT code, r²SCAN relaxation (16 atoms, 75 k-points, 5 steps): 13 s on 16 vCPUs (AMD EPYC).", "Our DFT code, r²SCAN single point with band energies (16 atoms, 5×5×5 k-mesh, bands at 61 k-points): 17 s on 16 vCPUs (AMD EPYC).", "Our DFT code, r²SCAN single point with density of states (16 atoms, 32 k-points, 256-point k-mesh for the density of states): 17 s on 16 vCPUs (AMD EPYC).", "Our DFT code, r²SCAN+SOC single point with density of states (16 atoms, 32 k-points, 256-point k-mesh for the density of states): 30 s on 16 vCPUs (AMD EPYC).", "Together these used 28 vCPU-minutes."]}}